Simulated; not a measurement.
{"formula": "MnSe", "space_group": "Fm-3m", "property": "lattice thermal conductivity", "of": {"temperature_K": 600}, "method": {"name": "the phonons' Boltzmann equation with three-phonon, four-phonon and isotope scattering but none by spins, and wave-like tunnelling between branches, on forces from r²SCAN", "program": "The DFT code, phono3py 4.13 and FourPhonon 1.3, with our own scripts for the force constants", "known_error": "In our tests near 300 K, some in PBEsol, crystals that were too anharmonic for this method or had imaginary modes came out at 0.3 to 4 times the measured value."}, "notes": ["Wavevectors q are in the reciprocal axes of the conventional cell.", "The remaining notes are on the crystal's structure and ground state.", "A real form can lie above another if it is made at high pressure or temperature. DFT can also misrank two forms, as r²SCAN puts rutile above anatase, and hcp Co above bcc.", "The competing phase MnSe in space group F-43m has its ions in tetrahedra, and isn't the usual form, which is rock salt.", "r²SCAN can choose the wrong magnetic order, or give one to a crystal that really has none."], "caution": "Some of these results are doubtful; see the notes after them.", "values": {"conductivity_W_per_m_K": null}, "structure": {"cell": {"a": 5.423}, "sites": [["Mn", "4a", 0, 0, 0], ["Se", "4b", 0.5, 0.5, 0.5]], "relaxed_in": "r²SCAN", "starting_structure": "a measured one from the Crystallography Open Database"}, "ground_state": {"method": "r²SCAN", "program": "dft", "energy_above_hull_meV_per_atom": 40, "magnetic_order": "antiferromagnetic"}, "notes_on_the_results": {"notes": ["The conductivity isn't settled, since in displacements as large as thermal motion's at 600 K the cubic forces are 34.9% of the harmonic ones, and we trust force constants of the lattice at rest only up to 30%. The fitted force constants give no imaginary phonon.", "Its phonons' widths are on average 9.7% of their frequencies, where we trust this perturbation theory only up to 8%. Without four-phonon scattering, whose calculated rates are unsure once they are so high, the mean width would be 5.4%. The solution itself came to 2.07 W/(m K), as a mean over directions. That and the figures below may be far off, and count as no values. In our tests, crystals that were too anharmonic mostly came out at 0.4 to 0.9 times their measured conductivities, but CuI at 4 times. The force constants were fitted to the forces in 66 randomly displaced supercells, with Born charges found by perturbation theory with PBEsol+U, on the crystal as relaxed in that, with a U of 3.9 eV on Mn.", "The forces are those of the antiferromagnetic state that was calculated, at 0 K. Its spins then have less symmetry than the crystal, so the fit averages the force constants over their domains, and misses the harmonic forces by 7.1%. Heat that the spins carry is left out, and so is their scattering of phonons. That scattering would lower the lattice's part, above all where the spins are disordered. In our test at 300 K, MnF₂, MnO and MnTe, and NiO and Fe₂O₃ with a U, came out at 0.7 to 1.4 times their measured conductivities, but Cr₂O₃ at 3.4 times.", "The heat capacity is 2.06 MJ/(m³ K). In displacements as large as classical thermal motion's, the cubic forces are 35% of the harmonic ones. The strongest bonds set that figure, which says little of a loosely held atom. Over all the modes, most of which carry little heat, the phonons' widths are on average 9.7% of their frequencies, and would be 5.4% without four-phonon scattering. Four-phonon collisions make 35% of the scattering of those that carry the heat.", "Half of the heat is carried by phonons below 62 cm⁻¹, and nine tenths below 136, in a spectrum that reaches 221. Half is carried by free paths of over 4.8 nm, in modes that hold 2.0% of the heat capacity. Half is carried by phonons that are faster than 2.5 km/s, and half by those that live longer than 1.8 ps. These medians follow whichever modes still carry the heat, so more scattering can raise them.", "By frequency, in steps of 20 cm⁻¹ from zero, the shares of the heat are 13, 24, 13, 12, 12, 11, 7 and 5%, with 3% above 160. By branch, counted from the lowest at each wavevector, they are 31, 23, 33, 6, 4 and 2%.", "These are the 8 modes with the largest shares of the heat on this mesh of 9,261 wavevectors, each with its number of equivalent wavevectors, its frequency, speed and lifetime, and their joint share: branch 3 at q = (1/21, 1/21, 1/21), ×8, 24 cm⁻¹, 4.6 km/s, 37 ps, 7.0%; branch 1 at q = (2/21, 0, 0), ×6, 15 cm⁻¹, 2.5 km/s, 150 ps, 6.1%; branch 2 at q = (2/21, 0, 0), ×6, 15 cm⁻¹, 2.5 km/s, 150 ps, 6.1%; branch 1 at q = (2/21, 2/21, 0), ×12, 21 cm⁻¹, 2.5 km/s, 65 ps, 4.3%; branch 1 at q = (4/21, 2/21, 0), ×24, 33 cm⁻¹, 2.3 km/s, 32 ps, 2.9%; branch 3 at q = (2/21, 2/21, 0), ×12, 38 cm⁻¹, 4.5 km/s, 7.0 ps, 1.4%; branch 3 at q = (2/21, 2/21, 2/21), ×8, 47 cm⁻¹, 4.5 km/s, 9.8 ps, 1.2%; branch 1 at q = (1/7, 1/21, 1/21), ×24, 25 cm⁻¹, 2.4 km/s, 11 ps, 1.2%. The modes nearest Γ also stand for the longer waves that the mesh misses, so their shares, and those of the lowest frequencies, depend on the mesh. The four-phonon rates are sampled at random, so the lifetime and share of a mode that is scattered mostly that way can be far off.", "It would be 66% higher without four-phonon scattering, the same with one isotope of each element, and 1% higher by relaxation times. Tunnelling between modes gives 12% of it, or 0.25 W/(m K), which is left out of the shares of the heat above. Our own correction for the longest sound waves, which phono3py's mesh samples poorly, gives 9% of the conductivity. In grains of 100 nm, whose walls scatter every phonon, it is 1.62 W/(m K), or 78% as much. Of the heat in those grains, tunnelling aside, half is carried below 81 cm⁻¹ and nine tenths below 143, and the lowest three branches carry 83%. Tunnelling isn't calculated again for the mean values without four-phonon scattering, with one isotope of each element and in grains, but is held at 0.25 W/(m K).", "By the fitted force constants, the lowest optical mode at Γ is 136 cm⁻¹, with 59% of its kinetic energy on Mn and 41% on Se; and the lowest mode of the waves that double the cell, at X, is 60 cm⁻¹, moving the atoms mostly across the wavevector, with 61% of its kinetic energy on Mn and 39% on Se.", "At 600 K its phonons are strongly damped. Heat then also shifts their frequencies, which is left out, and can change the value by a third or more.", "A separate calculation of its harmonic spectrum, by frozen waves, found no imaginary mode at its own wavevectors.", "The remaining notes are on the crystal's structure and ground state.", "The crystal lies 40 meV per atom above another structure of this formula, a measured one (COD 1010117) in space group F-43m.", "Without a U, the gap in r²SCAN of a compound with moments on an open d shell can be several times too narrow."]}, "run_times": {"this_property": ["Drawing of randomly displaced supercells: 1 s on 4 vCPUs (AMD EPYC).", "r²SCAN single point, 52 runs (spin-polarised): from 16 s (32 atoms, 10 k-points) to 79 s (32 atoms, 36 k-points) on 16 vCPUs (AMD EPYC), summing to 24 min.", "r²SCAN single point, 18 runs (spin-polarised): from 37 s (16 atoms, 3×3×3 k-mesh) to 60 s (20 atoms, 18 k-points) on 4 vCPUs (AMD EPYC), summing to 15 min.", "PBEsol+U single point, 2 runs (4 atoms, spin-polarised): 5 s (108 k-points) and 9 s (500 k-points) on 4 vCPUs (AMD EPYC).", "PBEsol+U relaxation (4 atoms, 108 k-points, spin-polarised, 4 steps): 7 s on 4 vCPUs (AMD EPYC).", "PBEsol+U single point with band energies, 2 runs (4 atoms, 500 k-points, spin-polarised): 7 s (bands at 8 k-points) and 9 s (bands at 99 k-points) on 4 vCPUs (AMD EPYC).", "PBEsol+U DFPT permittivity and Born charges with their ground state (4 atoms, 196 k-points, 256-point k-mesh for the field's response in a reduced basis, 4,224-point k-mesh for the sum of the electric susceptibility, spin-polarised): 5.8 min on 4 vCPUs (AMD EPYC).", "phono3py and FourPhonon, phonon Boltzmann transport with three-phonon scattering and randomly sampled four-phonon processes, after a fit of force constants to given forces (2 atoms, 9,261 three-phonon q-points): 1.7 min on 16 vCPUs (Intel Xeon).", "Together these used 8.2 vCPU-hours."]}}